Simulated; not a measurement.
{"formula": "Ge3N4", "space_group": "Fd-3m", "property": "point defect", "of": {"defect": "S on N's site"}, "method": {"name": "HSE06 supercell at one k-point, with the atoms held where r²SCAN left them after a search in PBEsol, and corrected for its size", "program": "VASP 6.6.1, with our DFT code for the band gap and the permittivities, and pydefect 0.10.1 for the correction", "known_error": "Twenty donors' levels were 0.13 eV from measured ones on average, but the eight deeper than 0.1 eV were 0.3 off and the worst 1.2."}, "notes": ["Charges from +1 to −1 were calculated, in a supercell of 84 atoms whose images lie 10.1 Å apart. There, at one mean-value k-point, away from Γ, VASP relaxed nine defect structures with PBEsol, and then, with r²SCAN, the best at each charge that the defect held. A relaxation stops, often at its first step in the second functional, once it is predicted to gain under 4 meV more in the first or 8 meV in the second, and that gain is counted. One that runs out of steps may have up to 50 meV left. The size correction (after Kumagai and Oba) uses a static permittivity of 14.8.", "Only the nearest neighbours are listed, so longer bonds may be left out.", "The remaining notes are on the crystal's structure and ground state.", "The gap in r²SCAN is typically 20 to 30% too narrow, by our tests."], "caution": "Some of these results are doubtful; see the notes after them.", "structure": {"origin_choice": 2, "cell": {"a": 8.215}, "sites": [["Ge", "8a", 0.125, 0.125, 0.125], ["Ge", "16d", 0.5, 0.5, 0.5], ["N", "32e", 0.2581, 0.2581, 0.2581]], "relaxed_in": "r²SCAN", "starting_structure": "a calculated one from the Materials Project"}, "values": {"host_band_gap_eV": 3.44, "stable_charges": [1, -1], "transition_levels": [{"charges": "+1/-1", "above_valence_band_eV": 3.0, "below_conduction_band_eV": 0.44}]}, "ground_state": {"method": "r²SCAN", "program": "our DFT code", "energy_above_hull_meV_per_atom": 108, "magnetic_order": "none"}, "notes_on_the_results": {"notes": ["VASP then ran HSE06 on three of the defect's structures and on the perfect cell, with the atoms held. Those are the states that were stable in r²SCAN or might become so, and the hybrid hasn't tested any other charge. The valence-band top is the perfect cell's highest level, moved by r²SCAN's step from its k-point to the true top, and the gap of 3.4 eV is HSE06's by our DFT code.", "As the Fermi level rises through the gap, the defect's charge goes from +1 to −1. (+1/−1) lies 3.00 eV above the valence-band top and 0.44 eV below the conduction-band bottom. It takes more than one electron at once (negative U), and there the charge 0 lies 0.12 eV higher.", "Counting from the valence-band top, the study from r²SCAN's energies, in the same gap, has (+1/−1) at 2.98 eV.", "At a charge of +1, it has 4 Ge at 2.15 to 2.26 Å, where N had 4 Ge at 1.89 to 1.99 Å. At a charge of −1, it has 4 Ge at 2.26 to 2.48 Å, where N had 4 Ge at 1.89 to 1.99 Å, and lies 0.3 Å off the site, and one Ge atom has moved 0.9 Å away from the defect's site.", "HSE06 often makes so wide a gap too narrow, by a few tenths of an eV or, in the widest, by over 2 eV, so levels may lie further from one edge or both than is given, and one just inside the true gap may be missed.", "The remaining notes are on the crystal's structure and ground state.", "The crystal lies 108 meV per atom above another structure of this formula, one from the Materials Project in space group P31c."]}, "run_times": {"this_property": ["Our DFT code, r²SCAN single point (14 atoms, 4×4×4 k-mesh): 5 s on 4 vCPUs (AMD EPYC).", "Our DFT code, HSE06 single point with band energies (14 atoms, 4×4×4 k-mesh, bands at 1 k-point): 16 s on 16 vCPUs (AMD EPYC).", "Our DFT code, r²SCAN single point with band energies (14 atoms, 5×5×5 k-mesh, bands at 4 k-points): 6 s on 4 vCPUs (AMD EPYC).", "Our DFT code, r²SCAN DFPT Γ-point phonons, permittivity and Born charges with their ground state (14 atoms, 5×5×5 k-mesh, further k-points of its own for the field's response): 42 s on 4 vCPUs (AMD EPYC 9R45).", "pydefect, finite-size charge corrections, 11 runs: 2 to 3 s each on 4 vCPUs (AMD EPYC), summing to 26 s.", "Its runs, timed or not, include those on the perfect crystal, and the semilocal search for the defect's structures."]}}